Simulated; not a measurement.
{"formula": "C16H12CuN8", "space_group": "C2/c", "property": "Bader charges", "method": {"name": "r²SCAN+rVV10, with Bader's analysis of the density", "program": "our DFT code", "known_error": "In our tests on over 100 crystals, our DFT code's and VASP's mean charges of an element differed by 0.01 e in the median, and by about 0.3 e at most, in perchlorates, where our DFT code's match a calculation with all the electrons."}, "notes": ["Sites are numbered by element in the order of the structure's list, and are given only where an element's atoms differ by 0.05 e or more.", "A Bader charge is not an oxidation state: in a salt it's usually smaller, and in an alloy it also counts how the atoms share the space.", "Our own script averages the atoms' charges, and gives any maximum of the density on a bond between two like atoms of a non-metal or metalloid to those atoms.", "The remaining notes are on the crystal's structure and ground state.", "Without a U, the gap in r²SCAN+rVV10 of a compound with moments on an open d shell can be several times too narrow.", "r²SCAN+rVV10 can choose the wrong magnetic order, or give one to a crystal that really has none."], "caution": "The crystal's structure or ground state is in some doubt; see the notes after the results.", "values": {"mean_charges_e": {"Cu": 1.23, "C": 0.57, "N": -1.41, "H": 0.08}, "charges_of_unlike_sites_e": {"C1": 0.0, "C2": 1.8, "C3": -0.01, "C4": 1.74, "C5": -0.03, "C6": -0.02, "C7": 0.52, "C8": 0.52, "N1": -1.54, "N2": -1.41, "N3": -1.37, "N4": -1.32, "H1": 0.03, "H2": 0.09, "H3": 0.07, "H4": 0.09, "H5": 0.1, "H6": 0.11}, "mean_basin_volumes_Å3": {"Cu": 9.3, "C": 9.7, "N": 17.2, "H": 6.1}}, "structure": {"cell": {"a": 18.073, "b": 8.96, "c": 12.754, "beta": 129.33}, "sites": [["Cu", "4c", 0.25, 0.25, 0], ["C", "8f", 0.047, 0.1305, 0.261], ["C", "8f", 0.0549, 0.1935, 0.9355], ["C", "8f", 0.1054, 0.2694, 0.329], ["C", "8f", 0.1074, 0.1876, 0.6813], ["C", "8f", 0.107, 0.3428, 0.4269], ["C", "8f", 0.1583, 0.3329, 0.2953], ["C", "8f", 0.1553, 0.4761, 0.4805], ["C", "8f", 0.2047, 0.4676, 0.3527], ["N", "8f", 0.0191, 0.1963, 0.5716], ["N", "8f", 0.1283, 0.1902, 0.9575], ["N", "8f", 0.1894, 0.1814, 0.7726], ["N", "8f", 0.2013, 0.4599, 0.9415], ["H", "8f", 0.0331, 0.1163, 0.1647], ["H", "8f", 0.0684, 0.2992, 0.4592], ["H", "8f", 0.0896, 0.0338, 0.3232], ["H", "8f", 0.1631, 0.2799, 0.2234], ["H", "8f", 0.1573, 0.4637, 0.0559], ["H", "8f", 0.2445, 0.4788, 0.826]], "relaxed_in": "r²SCAN+rVV10", "starting_structure": "a measured one from the Crystallography Open Database"}, "ground_state": {"method": "r²SCAN+rVV10", "program": "our DFT code", "energy_above_hull_meV_per_atom": 270, "magnetic_order": "ferromagnetic", "kind_of_order_is_decided_in_this_method": false}, "notes_on_the_results": {"notes": ["The basins leave out 6% of the cell, where the density is under 0.001 electrons per bohr³.", "The remaining notes are on the crystal's structure and ground state.", "The magnetic order is undecided, since the lowest states are too close to rank with confidence. The spins lie 7.0 Å or more apart and hardly couple, so they would be paramagnetic at all but the lowest temperatures."]}, "run_times": {"this_property": ["Our DFT code, r²SCAN+rVV10 single point with Bader charges (74 atoms, 48 k-points, spin-polarised): 1.8 min on 16 vCPUs (AMD EPYC)."]}}